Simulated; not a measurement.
{"formula": "Ba2SmInTe5", "space_group": "Cmc2_1", "property": "the band gap in LAK, TASK, mTASK or HLE17, semilocal stand-ins for a hybrid", "method": {"name": "a meta-GGA made for gaps, starting from the crystal as relaxed in r²SCAN+rVV10", "program": "VASP 6.6.1", "settings": {"functional": "LAK"}, "run_in": "LAK", "in_general": "Each meta-GGA is self-consistent on the ground state's structure and magnetic order, without spin–orbit coupling. Against measured gaps, our mean signed errors for s–p semiconductors and for insulators over 4.5 eV were: TASK +0.1 and −0.5 eV, mTASK +0.4 and +0.5, LAK −0.2 and −2.4, HLE17 −0.3 and −1.7, and r²SCAN −0.6 and −2.5. All were low for oxides with empty d shells, and TASK averaged −0.7 in oxides and fluorides. VASP gives the levels, and our own scripts find the band edges. Any check in GPAW calls Libxc through a wrapper of our own for LAK and HLE17, and makes some of its PAW files afresh.", "caveats": ["Our PAW files hold the 4f electrons of Sm in the core, as those of a trivalent ion, so its 4f moments and levels are left out unless a method treats that shell by name."]}, "structure": {"cell": {"a": 4.571, "b": 20.313, "c": 14.19}, "sites": [["Ba", "4a", 0, 0.1186, 0], ["Ba", "4a", 0, 0.1292, 0.3657], ["Sm", "4a", 0, 0.2091, 0.6646], ["In", "4a", 0, 0.4437, 0.2482], ["Te", "4a", 0, 0.0474, 0.6315], ["Te", "4a", 0, 0.2923, 0.018], ["Te", "4a", 0, 0.3107, 0.3204], ["Te", "4a", 0, 0.358, 0.6808], ["Te", "4a", 0, 0.4959, 0.9205]], "relaxed_in": "r²SCAN+rVV10", "starting_structure": "a measured one from the Crystallography Open Database"}, "values": {"band_gap_in_LAK_in_eV": 1.24, "excess_of_the_least_direct_gap_over_the_band_gap_in_LAK_in_eV": 0}, "notes_on_the_results": {"notes": ["Band gap in LAK, by VASP, on the structure that r²SCAN+rVV10 gave: 1.24 eV, direct, at Γ.", "Band gap in r²SCAN+rVV10 itself, by our DFT code in the ground state: 1.01 eV, direct, at Γ."]}, "run_times": {"this_calculation": ["VASP, LAK ground state and band-edge search (18 atoms, 20 k-points): 14 min on 16 vCPUs (AMD EPYC)."]}}